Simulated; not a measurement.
{"what": "Modifying a surface, as before an etch: added HCl, on a rearranged form of hydroxylated β-Ga₂O₃(010), with terminal OH and bridging OH", "coverage": "6 HCl molecules in the cell, which is 4.4 per nm², or 3 for each (1×1) cell of the unreconstructed face", "series": "The coverage changes, through 1, 2, 4, 6 and 8 in the cell.", "method": "Plane-wave PAW DFT in our DFT code, with a smooth cutoff centred on 570 eV, a Γ-centred 2×2 mesh, a dipole correction, and Gaussian smearing of 0.02 eV, extrapolated to zero. Slabs and gases were relaxed in r²SCAN+rVV10. RPBE, rev-vdW-DF2 and HSE06 are single points on the r²SCAN+rVV10 structures and lattice, and of those only rev-vdW-DF2 has dispersion. The cell keeps the untreated lattice, so a modified layer can be strained. Energies have no zero-point, thermal or spin–orbit terms, and none is a barrier. Each slab's energy had a search for lower electronic states, spin-polarised ones included (a lighter one in HSE06). Each gas is the lowest of a few shapes, in each functional's own lowest spin, which needn't be the measured ground state.", "starting_surface": "Ga₄₈H₃₂O₈₈, over 137.4 Å². The slab was cut from the bulk crystal, with 6 planes, of which the lowest 2 are held. Water was split on it, at places that were sought with the learned potential PET-MAD and ranked in r²SCAN+rVV10. Its back has the same ending, which is held too. All that, and any count in its name, describes the surface as it was first made. A further search with nothing added, on learned potentials and then in DFT, found a rearranged form, which is the start here. Its energy against the first, in eV a cell, is -0.88 in r²SCAN+rVV10, +0.19 in RPBE and -0.45 in rev-vdW-DF2. Back bonds broken: 10 Ga–O. New ones: 11 Ga–O. It has 6 fewer OH and 3 more H₂O. Atoms other than H, N, O, S and halogens that lie over 1.2 Å from the first places that they best match: 7 Ga (up to 1.9 Å). A real surface needn't have this form.", "search": "Basin hopping with short anneals, on the learned potentials PET-MAD-XS and PET-MAD-S (1.6), which have no spin, tried 9,098 structures, with the added atoms on the surface, in its bonds and beneath it. From the lowest, 200 more were tried on another learned potential. The lowest from a search that began on the surface as it was first made was a start and a candidate too. The lowest structures at a neighbouring coverage (after a further search) and with other added elements were also tried here, first on a learned potential. The surface's own atoms could move, but none was added or lost. A structure didn't count if a molecule had come off (but for a hydride that hydrogen bonds hold), if two like added atoms had bonded, if one lay among the held atoms, or if it stood over 6 Å above the starting top. DFT calculated 21 of them and relaxed 15, with PET-MAD-S choosing the optimiser's steps. The lowest in this cell needn't be the real surface's form, nor one that it can reach.", "known_errors": "This surface's values haven't been checked against measurements. On elemental metals, r²SCAN+rVV10 overbound 14 measured adatoms by a mean 12% of their bonds (0.41 eV), and RPBE erred by 5%. Against nine measured enthalpies of reactions among main-group gases, the bare electronic energies were off by a mean 2% (0.16 eV) in r²SCAN+rVV10, 8% in RPBE, 5% in rev-vdW-DF2 and 2% in HSE06. Against four of tungsten's fluorides, which also lack spin–orbit coupling, r²SCAN+rVV10 overbound by a mean 7% (0.9 eV). Removal energies haven't been checked against measurements, and aren't etch rates. They can jump by several eV between coverages, with how well the hole heals. Of about 1,600 whose remaining atoms another calculation also reached, a fifth were over 10% lower with the rest in its lowest known form. RPBE's removal energies can be far below the others'. In one test each on Si, TiN and HfO₂, relaxing the slabs in RPBE at its own volume raised them by 1, 5 and 19% (up to 0.65 eV), which closed under a fifth of that difference. A second search, twice as hard and from another seed, ended over 0.05 eV a cell above or below the first in 3 of 78 plain overlayers, and in 33 of 76 rebuilt layers. Those 33 differed by a median 3% of the mean reaction energy (0.04 eV), and four by over 10%. On the same structures and one k-point, VASP differed from our DFT code by a mean 0.7% in both 173 reaction energies (0.01 eV) and 100 removal energies (0.03 eV). Lower structures can still have been missed. A rebuilt layer's shift of levels depends on the structure that its search ended in, which all the methods share. In 76 such layers a second search moved it by a mean 22% (0.24 eV) in r²SCAN+rVV10, and by up to 2 eV, with a change of sign. It moved 78 plain overlayers' shifts by a mean 4%, and seven of those by 0.05 to 0.5 eV.", "lowest_structure_in_r²SCAN+rVV10": "Back bonds broken in the cell: 4. Added atoms that lie beneath a neighbour, other than H on N, O or a halogen: 0. Atoms other than H, N, O, S and halogens that lie over 1.2 Å from the starting places that they best match: 2 Ga (up to 4.1 Å; 1 lifted by over 1.5 Å, and at most 3.2). Still whole: 0 of the 6 HCl. New bonds among the surface's own atoms: 2 Ga–O. New bonds to the starting surface's terminal groups aren't counted, though those can take part. Formed, and still on the surface: 2 H₂O.", "reaction_energies_eV (negative is downhill)": [{"reaction": "HCl(g) → HCl(surface, split or whole)", "mean_from_the_starting_surface": {"r²SCAN+rVV10": -1.17, "RPBE": -0.71, "rev-vdW-DF2": -1.06, "HSE06": -0.97}, "methods_on_its_sign": "they agree", "mean_from_4_to_6_in_the_cell": {"r²SCAN+rVV10": -1.03, "RPBE": -0.72, "rev-vdW-DF2": -0.87, "HSE06": -0.91}}], "taking_off_an_atom": {"about": "The energy to take one atom of the surface into the gas, alone or with ligands from within 5 Å. PET-MAD-S ranked up to 12 unlike atoms that have enough within that reach, mostly with only their own and the nearest others, and DFT relaxed what the easiest of those left behind. That had no further search, so each value is an upper bound on its reaction's energy in this cell. A lone atom was taken from a modified site. Bonds and moves are net changes, since a like atom can drop into the hole. Only these products were tried.", "from_this_surface": [{"leaves_as": "GaCl₃(g)", "its_unpaired_electrons_in_r²SCAN+rVV10": 0, "energy_eV": {"r²SCAN+rVV10": 3.04, "RPBE": 1.48, "rev-vdW-DF2": 2.59, "HSE06": 2.37}, "methods_on_the_sign": "they agree", "bonds_cut": {"Ga–O": 1}, "its_ligands": "It had 3 of its 3 ligands already.", "atoms_tried": 2, "largest_move_of_the_rest_Å": 0.91}, {"leaves_as": "H₂O(g)", "its_unpaired_electrons_in_r²SCAN+rVV10": 0, "energy_eV": {"r²SCAN+rVV10": 0.73, "RPBE": 0.2, "rev-vdW-DF2": 0.62, "HSE06": 0.51}, "methods_on_the_sign": "they agree", "its_ligands": "It had 2 of its 2 ligands already.", "atoms_tried": 12, "largest_move_of_the_rest_Å": 0.95}]}, "the_modified_layer": {"about": "All in r²SCAN+rVV10, as means over each group. For the surface's own atoms, two numbers are the values before and after the modification. Bonds are judged by distance. A back bond joins two of the starting surface's atoms, other than H and terminal groups, and counts as broken once it's 25% longer or another atom has gone into it. ICOHP (more negative for a stronger covalent bond, and not a bond energy) and the bond order ICOBI come from our DFT code's own, still provisional projection, and compare only between bonds of the same elements. Bader's charges are left out where their basins are in doubt. Löwdin's depend on the projection, and show only trends.", "added_atoms": [{"atoms": "6 Cl, bonded to 1 Ga", "height_over_those_Å": 1.33, "Bader_charge_e": -0.64, "Löwdin_charge_e": -0.3, "Cl–Ga": {"length_Å": 2.222, "range_Å": [2.17, 2.3], "ICOHP_eV": -6.11, "ICOBI": 0.76}}, {"atoms": "6 H, bonded to 1 O", "height_over_those_Å": 0.53, "Bader_charge_e": 0.62, "Löwdin_charge_e": 0.4, "H–O": {"length_Å": 0.976, "ICOHP_eV": -9.22, "ICOBI": 0.75}}], "lowest_and_highest_added_atom_over_the_starting_top_Å": [-3.1, 1.95], "mean_distance_to_the_nearest_like_added_atom_Å": {"H": 2.73, "Cl": 3.86}, "the_surface's_atoms": [{"atoms": "3 Ga, bonded to 1 Cl of the added atoms", "rise_Å": 0.08, "Bader_charge_e": [1.97, 1.94], "change_of_Löwdin_charge_e": -0.11, "back_bonds_an_atom": {"before": 3.3, "kept": 3.0, "broken": 0.3, "new": {"O": 0.3}}, "kept_back_bonds": {"to": "O", "length_Å": [1.869, 1.918], "ICOHP_eV": [-5.78, -5.13], "ICOBI": [0.59, 0.523]}}, {"atoms": "1 lifted Ga, bonded to 3 Cl of the added atoms", "rise_Å": 3.24, "Bader_charge_e": [1.95, 1.75], "change_of_Löwdin_charge_e": -0.34, "back_bonds_an_atom": {"before": 3.0, "kept": 0.0, "broken": 3.0, "new": {"O": 1.0}}}, {"atoms": "5 O, bonded to 1 H of the added atoms", "rise_Å": -0.09, "Bader_charge_e": [-1.33, -1.29], "change_of_Löwdin_charge_e": 0.06, "back_bonds_an_atom": {"before": 3.0, "kept": 2.2, "broken": 0.8}, "kept_back_bonds": {"to": "Ga", "length_Å": [1.915, 1.978], "ICOHP_eV": [-5.26, -4.47], "ICOBI": [0.512, 0.43]}}, {"atoms": "1 lifted O, bonded to 1 H of the added atoms", "rise_Å": 2.8, "Bader_charge_e": [-1.28, -1.19], "change_of_Löwdin_charge_e": 0.08}], "broken_back_bonds_in_the_cell": 4, "held_by_hydrogen_bonds_alone": {"H₂O": 3}}, "levels_eV": {"about": "The edges are the highest filled and lowest empty levels on the mesh, from the vacuum over the top face. The whole slab's are often states of its untreated back, so the upper half's take only levels with a third or more of their weight above about the starting slab's middle, and can jump by 1 eV or more as a level crosses that share. They are a thin slab's, which may be surface states, and aren't the bulk's ionisation energy or electron affinity.", "edges": {"r²SCAN+rVV10": {"before": {"whole_slab": [-6.31, -2.84], "upper_half": [-6.39, -2.84]}, "after": {"whole_slab": [-7.53, -3.97], "upper_half": [-7.56, -3.97]}}, "HSE06": {"before": {"whole_slab": [-7.13, -2.46], "upper_half": [-7.17, -2.46]}, "after": {"whole_slab": [-8.39, -3.62], "upper_half": [-8.42, -3.62]}}}, "rise_of_the_vacuum_level_over_the_held_atoms'_potential": {"r²SCAN+rVV10": 1.25, "RPBE": 1.27, "rev-vdW-DF2": 1.18, "HSE06": 1.29}}, "other_structures": {"others_that_r²SCAN+rVV10_relaxed_to_within_0.01_to_0.2_eV_a_cell": 6, "some_with_other_sites_or_bonds (which needn't be the next lowest)": [{"r²SCAN+rVV10_energy_above_this_one_eV_a_cell": 1.75, "added_atoms": "5 H bonded to 1 O; 3 Cl held by hydrogen bonds alone; 2 Cl bonded to 1 Ga; 1 Cl bonded to 1 H; 1 H bonded to 1 Cl. Broken bonds of the surface's own: 0."}]}, "structure": {"about": "Relaxed in r²SCAN+rVV10, in Cartesian Å, and without its 84 deepest atoms.", "cell": [[11.595, 0.0, 0.0], [-2.913, 11.854, 0.0], [0.0, 0.0, 31.0]], "added": ["Cl 5.96 11.08 15.72", "Cl 5.99 1.39 15.67", "H 3.66 1.54 15.06", "Cl 2.75 9.74 14.83", "Cl -1.03 8.13 13.65", "Cl 10.37 3.99 13.38", "Cl 2.95 6.51 12.39", "H -0.03 2.38 12.29", "H 2.71 9.51 12.29", "H 6.02 9.34 12.24", "H 9.63 1.98 11.21", "H 4.63 8.57 10.67"], "others": ["Ga 4.04 11.53 14.75", "O 2.89 2.03 14.71", "H 7.90 5.45 14.50", "H 6.65 9.30 14.43", "H 8.96 6.59 14.43", "O 8.02 6.39 14.29", "H 2.41 1.38 14.16", "H 7.13 7.89 13.98", "H 7.10 11.70 13.87", "H 3.52 3.04 13.87", "O 6.91 8.78 13.66", "H 1.44 11.14 13.56", "H -1.46 10.82 13.45", "O 4.06 3.68 13.24", "H 3.60 4.54 13.17", "O -1.47 11.70 13.03", "O 7.30 3.94 13.02", "O 7.22 0.03 12.98", "O 4.30 0.05 12.96", "H 6.87 3.07 12.96", "O 10.09 0.06 12.93", "H 6.61 4.63 12.70", "H 8.23 6.33 12.44", "H -0.26 5.70 12.41", "H 8.17 9.46 12.38", "H 5.12 6.15 12.13", "O 5.93 5.69 11.86", "Ga 5.71 11.75 11.75", "Ga 8.67 11.77 11.74", "Ga 5.78 0.05 11.74", "Ga 8.81 4.05 11.68", "Ga -0.06 11.73 11.67", "O 8.68 5.98 11.65", "O 0.05 6.14 11.60", "O 8.56 9.84 11.57", "O 5.84 1.98 11.54", "O 2.73 1.80 11.53", "Ga -0.32 8.07 11.53", "Ga 4.20 2.83 11.52", "O 8.69 2.04 11.49", "O -0.04 1.84 11.49", "O 0.18 9.85 11.46", "O 2.91 9.96 11.46", "O 5.77 9.84 11.44", "O 7.15 11.79 10.32", "O -1.51 11.83 10.29", "O 7.27 0.08 10.29", "O 1.43 11.84 10.26", "Ga 2.80 6.98 10.23", "Ga 1.38 2.05 10.18", "Ga 5.85 5.00 10.17", "O 9.98 4.07 10.16", "Ga 0.00 4.93 10.16", "O 7.40 3.96 10.14", "O 4.28 4.02 10.13", "Ga 7.25 9.77 10.13", "Ga 7.16 2.04 10.11", "Ga 1.51 9.86 10.10", "O 1.24 7.93 10.10", "Ga 8.63 6.99 10.09", "O 1.53 3.95 10.07", "O -1.39 7.91 10.02", "O 4.39 7.88 10.01", "O 7.09 7.90 9.98", "Ga 10.14 1.01 8.77", "Ga -1.47 10.79 8.74", "Ga 4.34 10.84 8.74", "Ga 4.33 1.04 8.72", "O 0.13 1.90 8.71", "O 2.87 6.00 8.68", "O 8.51 9.95 8.68", "O 2.77 2.06 8.67", "O 2.75 9.94 8.66", "O 5.92 1.95 8.66", "O 8.58 2.06 8.66", "Ga 2.93 4.08 8.66", "O 5.88 9.81 8.63", "O 0.11 9.80 8.60", "Ga 8.80 4.07 8.59", "O 5.80 5.89 8.59", "O 0.00 5.89 8.59", "Ga 5.74 7.79 8.57", "O 8.65 5.97 8.56", "Ga -0.12 7.80 8.55"]}, "run_times": ["r²SCAN+rVV10 relaxation of the starting surface in our DFT code, with other functionals' single points, 2 runs (168 atoms): 1,103 to 1,606 s each on 16 vCPUs (AMD EPYC, Intel Xeon Platinum 8488C).", "r²SCAN+rVV10 relaxations of a gas in our DFT code, with other functionals' single points, 3 runs (2 to 4 atoms): 89 to 800 s each on 8 vCPUs (AMD EPYC).", "relaxations with the treatment undone, on the learned potential PET-MAD-S (1.6): 54 s on 16 vCPUs (AMD EPYC 9755).", "HSE06 single points in our DFT code, from r²SCAN+rVV10's states, 2 runs (168 to 180 atoms): 64 to 145 s each on one H100.", "basin hopping on the learned potentials PET-MAD-XS and PET-MAD-S (1.6), 3 runs (180 atoms): 5,436 to 6,428 s each on 16 vCPUs (AMD EPYC, Intel Xeon).", "random changes to structures, with no calculation: 11 s on 4 vCPUs (Intel Xeon).", "relaxations with a learned potential, and not DFT, 3 runs (180 atoms): 2 to 57 s each on one shared H100.", "r²SCAN+rVV10 relaxations of a coverage's candidates in our DFT code, with other functionals' single points (180 atoms): 7,654 s on 16 vCPUs (AMD EPYC 9755).", "r²SCAN+rVV10 relaxations of the surfaces that products leave behind, in our DFT code, with other functionals' single points (177 atoms): 6,268 s on 16 vCPUs (AMD EPYC 9755)."]}